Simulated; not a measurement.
{"formula": "FrMo(SO4)2", "space_group": "P-3", "property": "band gap", "method": {"name": "HSE06, without phonons or spin–orbit coupling", "program": "dft", "known_error": "In our one test on a magnet of a 4d or 5d metal HSE06's gap was about 2 eV wider than the measured one, and in 44 magnetic insulators of 3d metals it missed by 0.7 eV on average."}, "notes": ["The least direct gap is taken within one spin.", "HSE06's band edges were sought on its k-mesh, at points where the ground state's bands lie at or near their edges, and where its own levels pointed to a narrower gap. So a place that symmetry doesn't fix is usually taken from those bands, and is only rough.", "Excitations within a partly filled d shell can absorb light far below this gap.", "Spin–orbit coupling, which is left out, may change this gap.", "An atomic sphere holds only a third to three quarters of a 4d or 5d ion's spin.", "Coordinates of k are in the reciprocal axes of the conventional cell.", "The remaining notes are on the crystal's structure and ground state.", "Nearly all the compounds of Fr from which the hull is built are copies of like elements' compounds, so a missing competing phase is likelier than usual.", "The gap in r²SCAN+U may be too narrow, but a U on Mo or W can also open a gap in a crystal that is really a metal.", "r²SCAN+U can choose the wrong magnetic order, or give one to a crystal that really has none."], "caution": "Some of these results are doubtful; see the notes after them.", "structure": {"cell": {"a": 4.984, "c": 9.153}, "sites": [["Fr", "1a", 0, 0, 0], ["Mo", "1b", 0, 0, 0.5], ["S", "2d", "1/3", "2/3", 0.3071], ["O", "2d", "1/3", "2/3", 0.1484], ["O", "6g", 0.0697, 0.3707, 0.3617]], "relaxed_in": "r²SCAN+U (U = 2.7 eV on Mo)", "starting_structure": "a guess, made by putting other elements into another crystal's structure, with its cell estimated from like compounds, by learned potentials and a fit to DFT's volumes"}, "values": {"band_gap_eV": 3.94, "gap_type": "between opposite spins", "valence_top_at": "L", "conduction_bottom_at": "M", "least_direct_gap_eV": 4.74, "least_direct_gap_at": "near k = (0.31, 0.09, 0.3)", "band_gap_with_spin_orbit_eV": null, "sizes_of_the_largest_moments_within_atomic_spheres_μB": {"Mo": 1.79}}, "ground_state": {"method": "r²SCAN+U", "program": "dft", "energy_above_hull_meV_per_atom": 0, "band_gap_eV": 4.32, "band_gap_with_spin_orbit_eV": 4.28, "magnetic_order": "ferromagnetic", "kind_of_order_is_decided_in_this_method": false}, "notes_on_the_results": {"notes": ["The valence top is in the majority spin, and the conduction bottom in the other.", "HSE06 can hold up moments and open a false gap in a compound of a 4d or 5d metal that is really a metal, as many ruthenates and molybdates are.", "HSE06 with spin–orbit coupling isn't set up here for magnets. The change that the coupling makes in r²SCAN+U would leave a gap of 3.90 eV, but what it does to this partly filled shell there needn't hold in HSE06.", "The remaining notes are on the crystal's structure and ground state.", "The magnetic order is undecided, since the lowest states are too close to rank with confidence."]}, "run_times": {"this_property": ["HSE06 single point with band energies (12 atoms, 32 k-points, bands at 2 k-points, spin-polarised): 20 s on 16 vCPUs (AMD EPYC).", "PBEsol+U single point (12 atoms, 18 k-points, spin-polarised): 6 s on 4 vCPUs (AMD EPYC).", "HSE06 single point (12 atoms, 32 k-points, spin-polarised): 11 s on 16 vCPUs (AMD EPYC).", "Together these used 8.7 vCPU-minutes."]}}